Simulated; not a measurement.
{"formula": "Na2Li3CuO4", "space_group": "C2/m", "property": "relaxed structure and formation energy", "method": {"name": "r²SCAN", "program": "dft", "known_error": "On oxides and halides in our tests, it missed measured formation enthalpies by 0.07 eV per atom and volumes by 1% on average. Its competing phases and elements may have used any of our builds. Put on one zero, their energies agreed within 0.13 meV per atom in nine of ten, but about one magnetic run in fifty ended in another state."}, "notes": ["A learned potential took the relaxation's first steps, and DFT finished it. No distortion of lower symmetry was looked for, except any that an order of spins or orbitals brings, so the crystal may be unstable against one.", "The hull is built from a list of measured and predicted phases of these elements, in the same method. Most of those were relaxed by a learned potential and then loosely by DFT, which in a few left the potential's cell as it was.", "In our tests the cohesive energies of 22 transition metals missed by 0.4 eV per atom on average, and a compound carries its elements' errors in proportion.", "A label such as Li1 counts that element's sites, in the structure's order.", "The formation energy is relative to bcc Na, bcc Li, fcc Cu and O₂ molecules.", "Our list of phases has no other structure of this formula, so none was compared.", "In our tests on oxides and fluorides of Cu or Ag that is beyond divalent, the gap in r²SCAN was typically 45 to 65% narrower than HSE06's, which may itself be too wide."], "structure": {"cell": {"a": 4.805, "b": 9.488, "c": 5.108, "beta": 110.53}, "sites": [["Na", "4g", 0, 0.3146, 0], ["Li", "2a", 0, 0, 0], ["Li", "4h", 0, 0.2135, 0.5], ["Cu", "2d", 0, 0.5, 0.5], ["O", "8j", 0.2429, 0.1361, 0.2884]], "relaxed_in": "r²SCAN", "before_relaxation": {"source": "a calculated one, made by putting other elements into a structure from the Materials Project or the Crystallography Open Database and relaxing it with the learned potential PET-OMat", "space_group": "C2/m", "cell": {"a": 4.924, "b": 9.515, "c": 5.172, "beta": 110.63}, "sites": [["Na", "4g", 0, 0.3183, 0], ["Li", "2a", 0, 0, 0], ["Li", "4h", 0, 0.2139, 0.5], ["Cu", "2d", 0, 0.5, 0.5], ["O", "8j", 0.2435, 0.1369, 0.2874]]}}, "values": {"formation_energy_eV_per_atom": -1.54, "energy_above_hull_meV_per_atom": 43, "cohesive_energy_eV_per_atom": 3.75, "band_gap_eV": 1.35, "gap_is_direct": false, "least_direct_gap_eV": 1.74, "density_g_per_cm3": 2.96, "volume_Å3_per_atom": 10.9, "magnetic_order": "none", "dimensions_of_bonding": 3, "is_polar": false, "nearest_neighbours_Å": {"Cu–O": 1.85, "Li–O": 1.95, "Na–O": 2.28}, "neighbours": {"Na": "4 O at 2.28 Å [NaO₄, with angles of 84, 90, 107 and 156°]", "Li1": "4 O at 2.00 Å [LiO₄ square, angles 81 to 99°]", "Li2": "4 O (2 at 1.95 and 2 at 1.99 Å) [LiO₄, with angles of 86, 101, 110 and 137°]", "Cu": "4 O at 1.85 Å [CuO₄ square]", "O": "1 Cu at 1.85 Å, 3 Li (1 at 1.95, 1 at 1.99 and 1 at 2.00 Å) and 2 Na at 2.28 Å"}, "shortest_distances_of_other_pairs_Å": {"Li–Li": 2.5, "Na–Na": 2.7, "Li–Cu": 2.72, "Na–Li": 2.73, "Na–Cu": 3.1}, "lowest_mixture_of_other_formulas": [{"formula": "Na3CuO3", "space_group": "Cmce", "share_of_atoms": 0.467, "formation_energy_eV_per_atom": -1.306, "structure_is_from": "the Materials Project"}, {"formula": "Li2O", "space_group": "Fm-3m", "share_of_atoms": 0.3, "formation_energy_eV_per_atom": -1.982, "structure_is_from": "the Materials Project"}, {"formula": "Li3CuO3", "space_group": "P4_2/mnm", "share_of_atoms": 0.233, "formation_energy_eV_per_atom": -1.626, "structure_is_from": "the Materials Project"}], "energy_above_that_mixture_meV_per_atom": 43}, "notes_on_the_results": {"notes": ["Through its 4 O, Na shares edges with 2 Na and 3 Li, and corners with 6 Li and 4 Cu. Through its 4 O, Li1 shares edges with 2 Na and 2 Cu, and corners with 4 Na and 8 Li (Li–O–Li 110 to 167°). Through its 4 O, Li2 shares edges with 2 Na, 2 Li and 1 Cu, and corners with 4 Na, 4 Li (Li–O–Li 110 to 167°) and 2 Cu. Through its 4 O, Cu shares edges with 4 Li, and corners with 8 Na and 4 Li.", "No moments survive from a start with parallel spins.", "The band gap is indirect, from the zone-boundary point k = (0, 1, 0) to the zone-boundary point k = (0, 1, 0.5). The least direct gap lies at a point near k = (0.12, 1, 0.32). Here k is in the reciprocal axes of the conventional cell."]}, "run_times": {"relaxation_and_ground_state": ["r²SCAN single point, 2 runs (10 atoms): 8 s (360 k-points) and 10 s (80 k-points, spin-polarised) on 4 vCPUs.", "r²SCAN relaxation (10 atoms, 80 k-points, 6 steps): 7 s on 4 vCPUs (AMD EPYC).", "r²SCAN single point with band energies, 3 runs (10 atoms, 80 k-points): from 5 s (bands at 26 k-points) to 15 s (bands at 194 k-points) on 4 vCPUs, summing to 30 s.", "Together these used 3.7 vCPU-minutes."]}}